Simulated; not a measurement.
{"formula": "K4Ru2OCl10", "space_group": "I4/mmm", "property": "infrared spectrum", "method": {"name": "r²SCAN+rVV10, from the harmonic vibrations at Γ and the Born charges, with the response to a field in r²SCAN", "program": "dft", "known_error": "In our tests of r²SCAN on 200 measured infrared and Raman lines of 41 crystals, half of the frequencies were within 1.6% and nine in ten within 7%, soft ones worst, but no intensity was compared with a measurement."}, "notes": ["Only a few kinds of bond are examined in naming a mode's motion, so it may also stretch others.", "The lines are at their harmonic, transverse frequencies. Stability away from Γ wasn't calculated. Intensities are areas, averaged over directions and for a mole of the formula as it's written. A relative one has the largest as 100, and is null where symmetry forbids the line. Brackets give the direction of the field that is absorbed. Only the main shares of the kinetic energy are given."], "caution": "Some of these results are doubtful; see the notes after them.", "structure": {"cell": {"a": 7.055, "c": 16.827}, "sites": [["K", "4c", 0, 0.5, 0], ["K", "4d", 0, 0.5, 0.25], ["Ru", "4e", 0, 0, 0.1059], ["O", "2a", 0, 0, 0], ["Cl", "4e", 0, 0, 0.2436], ["Cl", "16m", 0.2381, 0.2381, 0.114]], "relaxed_in": "r²SCAN+rVV10", "starting_structure": "a calculated one from the Materials Project"}, "values": {"infrared_active_lines": 14, "strongest_line_cm-1": 319, "its_intensity_km_per_mol": 525, "total_intensity_km_per_mol": 1962, "highest_polar_longitudinal_frequency_cm-1": 958, "lines": [{"frequency_cm-1": 52, "symmetry": "Eg", "relative_intensity": null, "raman_active": true, "kinetic_energy": "Cl 84%"}, {"frequency_cm-1": 68, "symmetry": "Eu (⊥ c)", "relative_intensity": 29, "raman_active": false, "kinetic_energy": "K 91%"}, {"frequency_cm-1": 71, "symmetry": "Eg", "relative_intensity": null, "raman_active": true, "kinetic_energy": "K 68%, Ru 16%, Cl 16%"}, {"frequency_cm-1": 79, "symmetry": "Eu (⊥ c)", "relative_intensity": 4, "raman_active": false, "kinetic_energy": "Cl 63%, K 36%"}, {"frequency_cm-1": 85, "symmetry": "A1u", "relative_intensity": null, "raman_active": false, "kinetic_energy": "Cl 100%"}, {"frequency_cm-1": 88, "symmetry": "A2g", "relative_intensity": null, "raman_active": false, "kinetic_energy": "Cl 100%"}, {"frequency_cm-1": 90, "symmetry": "B1g", "relative_intensity": null, "raman_active": true, "kinetic_energy": "K 99%"}, {"frequency_cm-1": 92, "symmetry": "Eg", "relative_intensity": null, "raman_active": true, "kinetic_energy": "Cl 56%, K 25%, Ru 19%"}, {"frequency_cm-1": 97, "symmetry": "A2u (∥ c)", "relative_intensity": 28, "raman_active": false, "kinetic_energy": "K 80%"}, {"frequency_cm-1": 108, "symmetry": "Eu (⊥ c)", "relative_intensity": 19, "raman_active": false, "kinetic_energy": "K 61%, Cl 25%"}, {"frequency_cm-1": 111, "symmetry": "B2u", "relative_intensity": null, "raman_active": false, "kinetic_energy": "K 78%, Cl 22%"}, {"frequency_cm-1": 127, "symmetry": "Eu (⊥ c)", "relative_intensity": 6, "raman_active": false, "kinetic_energy": "K 63%, Cl 35%"}, {"frequency_cm-1": 135, "symmetry": "B1u", "relative_intensity": null, "raman_active": false, "kinetic_energy": "Cl 100%"}, {"frequency_cm-1": 144, "symmetry": "A2u (∥ c)", "relative_intensity": 0, "raman_active": false, "kinetic_energy": "K 87%"}, {"frequency_cm-1": 152, "symmetry": "A1g", "relative_intensity": null, "raman_active": true, "kinetic_energy": "Cl 94%"}, {"frequency_cm-1": 156, "symmetry": "B2g", "relative_intensity": null, "raman_active": true, "kinetic_energy": "Cl 100%"}, {"frequency_cm-1": 171, "symmetry": "Eg", "relative_intensity": null, "raman_active": true, "kinetic_energy": "Cl 96%"}, {"frequency_cm-1": 177, "symmetry": "Eu (⊥ c)", "relative_intensity": 19, "raman_active": false, "kinetic_energy": "Cl 77%, K 23%"}, {"frequency_cm-1": 179, "symmetry": "B1g", "relative_intensity": null, "raman_active": true, "kinetic_energy": "Cl 99%"}, {"frequency_cm-1": 188, "symmetry": "A2u (∥ c)", "relative_intensity": 10, "raman_active": false, "kinetic_energy": "Cl 63%, Ru 24%"}, {"frequency_cm-1": 190, "symmetry": "B2u", "relative_intensity": null, "raman_active": false, "kinetic_energy": "Cl 78%, K 22%"}, {"frequency_cm-1": 191, "symmetry": "Eg", "relative_intensity": null, "raman_active": true, "kinetic_energy": "Cl 90%"}, {"frequency_cm-1": 198, "symmetry": "Eu (⊥ c)", "relative_intensity": 2, "raman_active": false, "kinetic_energy": "Cl 87%"}, {"frequency_cm-1": 269, "symmetry": "A1g", "relative_intensity": null, "raman_active": true, "kinetic_energy": "Cl 90%"}, {"frequency_cm-1": 272, "symmetry": "B1u", "relative_intensity": null, "raman_active": false, "kinetic_energy": "Cl 100%", "motion": "stretches Ru–Cl"}, {"frequency_cm-1": 279, "symmetry": "B2g", "relative_intensity": null, "raman_active": true, "kinetic_energy": "Cl 100%", "motion": "stretches Ru–Cl"}, {"frequency_cm-1": 288, "symmetry": "A2u (∥ c)", "relative_intensity": 3, "raman_active": false, "kinetic_energy": "Cl 98%", "motion": "stretches Ru–Cl"}, {"frequency_cm-1": 294, "symmetry": "A1g", "relative_intensity": null, "raman_active": true, "kinetic_energy": "Cl 72%, Ru 28%"}, {"frequency_cm-1": 305, "symmetry": "Eg", "relative_intensity": null, "raman_active": true, "kinetic_energy": "Cl 58%, Ru 42%", "motion": "stretches Ru–Cl"}, {"frequency_cm-1": 319, "symmetry": "Eu (⊥ c)", "relative_intensity": 100, "raman_active": false, "kinetic_energy": "Cl 58%, Ru 36%", "motion": "stretches Ru–Cl"}, {"frequency_cm-1": 326, "symmetry": "A2u (∥ c)", "relative_intensity": 87, "raman_active": false, "kinetic_energy": "Cl 80%, Ru 20%", "motion": "stretches Ru–Cl"}, {"frequency_cm-1": 366, "symmetry": "A1g", "relative_intensity": null, "raman_active": true, "kinetic_energy": "Ru 56%, Cl 44%", "motion": "stretches Ru–O symmetrically"}, {"frequency_cm-1": 511, "symmetry": "Eu (⊥ c)", "relative_intensity": 9, "raman_active": false, "kinetic_energy": "O 86%", "motion": "bends Ru₂O groups"}, {"frequency_cm-1": 955, "symmetry": "A2u (∥ c)", "relative_intensity": 59, "raman_active": false, "kinetic_energy": "O 93%", "motion": "stretches Ru–O antisymmetrically"}]}, "ground_state": {"method": "r²SCAN+rVV10", "program": "dft", "energy_above_hull_meV_per_atom": 0, "magnetic_order": "none"}, "notes_on_the_results": {"notes": ["By symmetry, the optical modes are 4A1g + 2B1g + 2B2g + 6Eg, seen in Raman spectra alone; 6A2u + 8Eu, seen in infrared spectra alone; and A1u + A2g + 2B1u + 2B2u, seen in neither.", "The second strongest line, at 326 cm⁻¹, is 87% as strong as the strongest, so a small error could make them change places.", "The Born charges, as means over directions and each element's atoms, are 1.18 for K, 1.64 for Ru, 0.70 for O and −0.87 for Cl. A line's dipole needn't follow from the mean Born charges, since their principal values run from 0.67 to 1.59 for K, from 0.99 to 1.97 for Ru, from −0.15 to 2.40 for O and from −2.67 to −0.40 for Cl.", "The remaining notes are on the crystal's structure and ground state.", "At its size, the gap in r²SCAN+rVV10 is typically 20 to 40% too narrow, by our tests, and can be under half the real one."]}, "run_times": {"this_property": ["r²SCAN+rVV10 finite-difference Γ-point phonons with their ground state (17 atoms, 147 k-points): 2.4 min on 16 vCPUs (AMD EPYC).", "r²SCAN DFPT permittivity and Born charges with their ground state (17 atoms, 147 k-points, further k-points of its own for the field's response): 31 s on 16 vCPUs (AMD EPYC).", "Together these used 47 vCPU-minutes."]}}